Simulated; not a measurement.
{"formula": "BaSr2VF8", "space_group": "P2/m", "property": "relaxed structure and formation energy", "method": {"name": "r²SCAN+U (U = 1 eV on V)", "program": "dft", "known_error": "On oxides and halides with a U in our tests, it missed measured formation enthalpies by 0.03 eV per atom and volumes by 1% on average. Its competing phases and elements may have used any of our builds. Put on one zero, their energies agreed within 0.13 meV per atom in nine of ten, but about one magnetic run in fifty ended in another state."}, "notes": ["A learned potential took the relaxation's first steps, and DFT finished it. No distortion of lower symmetry was looked for, except any that an order of spins or orbitals brings, so the crystal may be unstable against one.", "The hull is built from a list of measured and predicted phases of these elements, in the same method. Most of those were relaxed by a learned potential and then loosely by DFT, which in a few left the potential's cell as it was.", "The energies of the metals with a U, and of O₂, F₂ and Cl₂, each have a shift that is fitted to measured formation enthalpies.", "In our tests on fluorides of Cr and Co, the method favoured the metal's higher valence by about 0.2 eV per metal atom, which bears on the energy above the hull.", "A label such as F1 counts that element's sites, in the structure's order.", "The formation energy is relative to bcc Ba, fcc Sr (ferromagnetic in r²SCAN, unlike the real metal; the moments lower that metal by about 8 meV per Sr atom), V's fitted energy and F₂'s fitted energy.", "Our list of phases has no other structure of this formula, so none was compared.", "Its gap is called direct or indirect in the zone of the magnetic cell, which is twice as large as the crystal's primitive cell and folds its bands.", "In our tests on five chlorides and bromides, the gap in r²SCAN with a U was up to 1.5 eV too narrow. We have tested no fluoride, whose gap may be several eV too narrow.", "r²SCAN+U can choose the wrong magnetic order, or give one to a crystal that really has none."], "structure": {"cell": {"a": 4.273, "b": 7.928, "c": 5.658, "beta": 95.15}, "sites": [["Ba", "1a", 0, 0, 0], ["Sr", "2l", 0.5, 0.2683, 0.5], ["V", "1b", 0, 0.5, 0], ["F", "2m", 0.4807, 0, 0.7329], ["F", "2n", 0.4207, 0.5, 0.2256], ["F", "4o", 0.0424, 0.286, 0.7572]], "relaxed_in": "r²SCAN+U (U = 1 eV on V)", "before_relaxation": {"source": "a calculated one from the Alexandria database", "space_group": "P2/m", "cell": {"a": 4.33, "b": 8.039, "c": 5.745, "beta": 94.78}, "sites": [["Ba", "1a", 0, 0, 0], ["Sr", "2l", 0.5, 0.2678, 0.5], ["V", "1b", 0, 0.5, 0], ["F", "2m", 0.4845, 0, 0.733], ["F", "2n", 0.4201, 0.5, 0.2288], ["F", "4o", 0.0421, 0.2844, 0.7568]]}}, "values": {"formation_energy_eV_per_atom": -3.847, "energy_above_hull_meV_per_atom": 83, "band_gap_eV": 2.52, "gap_is_direct": false, "least_direct_gap_eV": 2.54, "density_g_per_cm3": 4.48, "volume_Å3_per_atom": 15.91, "magnetic_order": "antiferromagnetic", "kind_of_order_is_decided_in_this_method": true, "net_moment_μB_per_formula_unit": 0.0, "dimensions_of_bonding": 3, "is_polar": false, "nearest_neighbours_Å": {"V–F": 2.11, "Sr–F": 2.41, "Ba–F": 2.57}, "neighbours": {"Ba": "8 F (2 at 2.57, 2 at 2.66 and 4 at 2.67 Å) [BaF₈ cube]", "Sr": "8 F at 2.41 to 2.63 Å [SrF₈ cube]", "V": "8 F (2 at 2.11, 4 at 2.20 and 2 at 2.89 Å)", "F1": "2 Sr at 2.51 Å and 2 Ba at 2.57 and 2.66 Å", "F2": "2 V at 2.11 and 2.89 Å and 2 Sr at 2.41 Å", "F3": "1 V at 2.20 Å, 2 Sr at 2.54 and 2.63 Å and 1 Ba at 2.67 Å"}, "shortest_distances_of_other_pairs_Å": {"Sr–Sr": 3.67, "Sr–V": 3.85, "Ba–V": 3.96}, "lowest_mixture_of_other_formulas": [{"formula": "SrF2", "space_group": "Fm-3m", "share_of_atoms": 0.5, "formation_energy_eV_per_atom": -4.254, "structure_is_from": "the Materials Project"}, {"formula": "BaVF4", "space_group": "Cmc2_1", "share_of_atoms": 0.5, "formation_energy_eV_per_atom": -3.607, "structure_is_by_analogy": true}], "energy_above_that_mixture_meV_per_atom": 83}, "notes_on_the_results": {"notes": ["The lowest orders that were compared lie within 1 meV per magnetic atom of each other, so in this method the crystal would order only below about 10 K, if at all, unless other pairs of spins couple more strongly.", "Through its 8 F, Ba shares edges with 2 Ba, 8 Sr and 2 V. Through its 8 F, Sr shares edges with 4 Ba, 4 Sr and 4 V. Through its 8 F, V shares edges with 2 Ba, 8 Sr and 2 V.", "Occupations of the d shells' natural orbitals, out of 1 for each spin, with U = 1 eV on V: V, majority 1.00 × 2, 0.98, 0.10, 0.09 and minority 0.09, 0.08, 0.03 × 3."]}, "run_times": {"relaxation_and_ground_state": ["The learned potential PET-OMat, first guess at the structure, which DFT may not use (12 atoms): 13 s on 4 vCPUs (AMD EPYC).", "r²SCAN+U single point, 12 runs: from 12 s (12 atoms, 48 k-points, light settings) to 26 s (24 atoms, 24 k-points, spin-polarised, light settings) on 4 vCPUs (AMD EPYC), summing to 3.9 min.", "r²SCAN+U single point, 4 runs (spin-polarised): from 10 s (24 atoms, 36 k-points, light settings) to 19 s (24 atoms, 120 k-points) on 16 vCPUs (AMD EPYC), summing to 57 s.", "r²SCAN+U relaxation (12 atoms, 48 k-points, spin-polarised, 5 steps): 10 s on 16 vCPUs (AMD EPYC).", "r²SCAN+U single point with band energies, 2 runs (24 atoms, 120 k-points, spin-polarised): 21 s (bands at 10 k-points) and 37 s (bands at 73 k-points) on 16 vCPUs (AMD EPYC).", "Together these used 50 vCPU-minutes."]}}